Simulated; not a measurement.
{"material": "amorphous SiO₂/largely crystalline HfO₂ with an oxide layer of 50% In and 50% La, at 10.9×10¹⁴ cations/cm²", "family": "thinner and thicker dipole layers between amorphous silica and largely crystalline hafnia", "design": {"dopant": "In", "codopant": "La", "share": 50, "cations": 12}, "added_cations_1e14_per_cm2": {"In": 5.44, "La": 5.44}, "method": "Learned potentials made this structure. NEP89 quenched the two films, and PET-MAD relaxed them, and then, with every mass set to 25 u, melted the middle of the stack at 5000 K, held it at 3200 K for 4.5 ps, cooled it to 1400 K in 9 ps and then to 100 K, and relaxed it. r²SCAN at 500 eV (PAW, Γ point, dipole correction) then relaxed it for up to 12 steps, towards 0.12 eV/Å. Atoms tagged 0 stayed where the potentials put them, and those tagged 2 moved as one body. The undoped stacks' and crystalline oxides' values were calculated beforehand in the DFT code, with the same PAW files. A threshold shift is the vacuum step of a blank, which is the same stack with a layer of HfO₂, less this stack's. The blank's layer has as many cations as this one. What HSE06 adds to the blank is taken from a blank with eight. No cell was tested for whether bonds still join the silica to the hafnia.", "check_against_measurements": "At this dose the method failed its check. With La, Al and Y, mean shifts from the blank were 0.37 V off, where predicting no shift gives 0.29, though the three came out in the measured order. From the stack with no layer, which wasn't the check's zero, they were 0.20 V off. The measured values were interpolated or scaled from other doses, and the other elements and quantities are unchecked at this one. No measured shift was compared for In. Measured with La alone, in other stacks: −55 mV for each 10¹⁴/cm² (Suarez-Segovia et al., IEEE Electron Device Letters), and −0.35 V from a cap of unknown dose (Sato et al., VLSI Symposium 2008).", "limits": "There is no silicon channel, gate metal or fixed charge, and the layer was put at the interface by hand. The potentials have no explicit long-range electrostatics. PET-MAD's energies favour large dipoles more than r²SCAN's do, so it probably exaggerates differences between layers. The slab's free faces can set its gap. The melt's height is fixed by an assumed volume for each oxide, which the added thickness mostly repeats.", "note": "This is one small glass. Its step scatters from glass to glass by 0.6 to 1.2 V, depending on the layer, so only the mean of many is a prediction. A state's shares are as the DFT code divides it among the atoms, and another division would give other shares.", "zero_of_the_shifts": "The blank only adds HfO₂ to HfO₂, which should shift nothing, yet its vacuum step lies 0.41 ± 0.05 V from that of the stack with no layer, for an unknown cause. So the zero of these shifts is unsure by about that much, and those from the blank were mostly more negative than the measured ones.", "threshold_shift_of_all_cells_V": {"mean": -0.712, "standard_error": 0.066, "cells": 126, "mean_from_the_stack_with_no_layer": -0.309}, "r2SCAN": {"vacuum_step_hafnia_less_silica_eV": -0.304, "slab_gap_eV": 3.255, "highest_filled_state_shares": {"Si": 0.0, "O": 0.94, "Hf": 0.05, "In": 0.0, "La": 0.01}, "lowest_empty_state_shares": {"Si": 0.05, "O": 0.58, "Hf": 0.03, "In": 0.3, "La": 0.04}, "threshold_shift_V": -0.742, "largest_force_left_eV_per_angstrom": 0.415, "dopants": {"In": {"effective_coordination_number": 4.71, "oxygen_bond_angstrom": 2.124, "share_of_its_oxygens_on_Si": 0.48, "share_of_its_oxygens_on_Hf": 0.52}, "La": {"effective_coordination_number": 5.51, "oxygen_bond_angstrom": 2.432, "share_of_its_oxygens_on_Si": 0.55, "share_of_its_oxygens_on_Hf": 0.48}}, "Si_O_Si_bridges": 39, "oxygens_on_one_Si": 18, "O_O_bonds": 0}, "structure_from_the_learned_potentials": {"cell_angstrom": [10.5, 10.5, 31.0], "elements": "Si O O Si Si Si Si O O Si Si O Si O O O O O O Si O O Si O O O O Si O Si O Si O O O O O O Si O O O Si O Si O Si Si O Si O Si Si O O Si O O O O O O O Si O Si O O O O O O O O O Hf Hf Hf O O O Hf O Hf O Hf O Hf Hf Hf O O O Hf O O Hf Hf O O Hf Hf O O O Hf O O Hf O O Hf O O O O O Hf Hf O O Hf O O Hf O O Hf Hf O O O O O O O O O O O Hf O O O O O O In La O In In O O O O La O La O O In O La O O O In La In La O O O", "tags": "000110000011010101110110011001011111011101001111100011011110010010101010121212222212222122112112112121211122111211212122112212222111211211211122111111111111111111111111111111", "positions_angstrom": [[0.76, 0.581, 6.116], [4.452, 4.374, 8.282], [8.65, 3.185, 7.005], [1.181, 3.232, 15.994], [8.923, 4.582, 10.676], [4.683, 7.5, 6.815], [5.706, 1.906, 6.208], [0.191, 9.733, 6.823], [2.17, 0.05, 5.463], [8.631, 1.666, 6.416], [6.579, 6.207, 10.728], [6.64, 6.71, 12.246], [9.533, 9.768, 7.965], [7.442, 0.313, 18.892], [4.379, 6.017, 6.202], [4.772, 0.359, 15.815], [1.183, 1.844, 7.041], [3.511, 8.375, 10.61], [9.343, 3.308, 11.609], [8.9, 1.82, 12.062], [5.341, 3.475, 5.944], [5.906, 0.108, 9.755], [4.247, 2.93, 12.205], [3.704, 10.429, 7.718], [3.813, 7.754, 8.171], [5.044, 6.278, 10.214], [9.537, 5.917, 11.355], [9.352, 4.511, 7.609], [2.787, 3.875, 6.305], [2.458, 7.326, 15.59], [4.206, 8.718, 5.825], [8.607, 0.702, 14.871], [10.152, 9.984, 9.441], [2.871, 2.421, 12.892], [8.536, 1.801, 13.629], [7.758, 1.23, 11.112], [7.197, 1.58, 5.666], [6.276, 9.83, 12.312], [3.255, 4.31, 9.412], [4.685, 4.246, 13.095], [8.646, 0.603, 7.658], [3.271, 6.251, 14.637], [1.56, 3.396, 7.252], [2.054, 3.38, 8.798], [3.766, 7.102, 9.667], [3.738, 3.665, 10.797], [9.997, 7.122, 12.382], [3.143, 9.896, 11.059], [1.03, 6.878, 12.698], [7.62, 7.162, 7.964], [9.89, 1.242, 5.423], [4.726, 0.668, 8.748], [6.279, 0.577, 11.295], [2.434, 3.899, 16.796], [8.622, 8.436, 7.961], [10.448, 9.892, 11.001], [7.33, 7.041, 9.547], [3.555, 0.605, 10.022], [1.526, 9.847, 11.26], [9.582, 4.357, 9.205], [0.354, 4.46, 6.974], [9.699, 8.613, 11.671], [4.675, 0.869, 5.489], [4.265, 4.461, 6.658], [10.149, 0.763, 11.869], [3.661, 10.243, 6.093], [2.685, 5.845, 9.706], [8.454, 5.859, 7.38], [0.886, 4.011, 14.584], [5.608, 1.663, 7.825], [5.377, 1.829, 11.868], [6.298, 7.531, 7.077], [3.586, 6.587, 19.696], [6.594, 1.624, 25.575], [7.676, 8.712, 21.024], [5.156, 1.623, 24.049], [6.102, 1.354, 19.952], [10.412, 5.118, 24.045], [6.268, 10.372, 23.762], [9.039, 5.117, 25.513], [3.743, 6.878, 23.57], [10.406, 1.622, 24.046], [8.828, 9.414, 17.165], [5.154, 8.624, 24.055], [3.741, 10.376, 23.567], [7.742, 10.371, 25.147], [9.001, 3.362, 23.562], [2.882, 6.702, 21.518], [7.744, 6.87, 25.147], [7.745, 3.367, 25.145], [1.45, 9.564, 18.313], [9.842, 7.62, 19.056], [3.783, 8.628, 25.527], [2.942, 5.011, 18.379], [7.613, 1.444, 21.405], [8.994, 6.872, 23.563], [3.448, 0.149, 21.52], [8.841, 10.327, 21.504], [1.342, 8.623, 25.574], [10.239, 4.566, 21.696], [2.492, 6.872, 25.152], [8.392, 3.404, 21.474], [6.277, 3.371, 23.754], [10.184, 1.793, 21.888], [1.005, 6.815, 20.776], [4.206, 3.528, 21.371], [1.028, 3.37, 23.754], [6.6, 5.119, 25.575], [0.986, 3.073, 20.76], [0.808, 7.074, 15.768], [1.058, 4.707, 19.198], [2.493, 3.37, 25.148], [6.023, 8.96, 17.592], [7.97, 5.446, 20.975], [1.021, 6.872, 23.761], [4.834, 5.395, 17.603], [1.019, 10.373, 23.761], [9.894, 5.644, 19.82], [2.489, 10.374, 25.151], [9.035, 8.622, 25.518], [9.296, 3.254, 19.725], [6.546, 7.006, 21.372], [3.784, 1.623, 25.523], [3.75, 3.369, 23.566], [6.511, 0.276, 16.841], [6.269, 6.873, 23.764], [1.348, 5.12, 25.574], [10.406, 8.623, 24.047], [5.161, 5.12, 24.05], [5.07, 8.309, 21.938], [9.042, 7.163, 13.707], [2.508, 4.666, 21.52], [8.991, 10.373, 23.56], [5.102, 5.33, 21.915], [5.003, 1.588, 21.905], [6.595, 8.622, 25.577], [2.512, 1.89, 21.49], [6.437, 6.965, 19.375], [1.342, 1.626, 25.576], [3.688, 3.447, 19.403], [0.733, 8.766, 20.171], [2.921, 7.12, 17.15], [3.788, 5.121, 25.519], [9.035, 1.617, 25.52], [7.414, 10.078, 14.786], [2.659, 8.867, 15.039], [10.091, 0.083, 14.885], [4.761, 7.47, 18.124], [3.146, 1.325, 17.865], [4.357, 0.263, 19.752], [0.158, 8.563, 17.062], [4.616, 9.481, 14.286], [6.267, 3.349, 20.347], [7.056, 5.099, 15.551], [5.683, 1.865, 17.936], [2.494, 8.906, 21.213], [2.192, 4.969, 13.006], [7.294, 4.722, 10.624], [9.765, 1.342, 18.09], [8.096, 1.494, 16.217], [9.895, 10.294, 19.864], [7.385, 8.397, 13.39], [1.682, 1.671, 15.898], [6.742, 4.461, 18.183], [10.247, 3.333, 16.721], [8.818, 5.474, 17.99], [1.272, 1.94, 19.086], [5.54, 5.741, 14.317], [1.629, 0.546, 13.862], [7.843, 8.593, 18.821], [9.314, 5.332, 15.72], [3.572, 10.148, 12.602], [10.302, 8.932, 21.98], [5.747, 7.805, 14.566]]}, "structure_after_r2SCAN": {"cell_angstrom": [10.5, 10.5, 31.0], "elements": "Si O O Si Si Si Si O O Si Si O Si O O O O O O Si O O Si O O O O Si O Si O Si O O O O O O Si O O O Si O Si O Si Si O Si O Si Si O O Si O O O O O O O Si O Si O O O O O O O O O Hf Hf Hf O O O Hf O Hf O Hf O Hf Hf Hf O O O Hf O O Hf Hf O O Hf Hf O O O Hf O O Hf O O Hf O O O O O Hf Hf O O Hf O O Hf O O Hf Hf O O O O O O O O O O O Hf O O O O O O In La O In In O O O O La O La O O In O La O O O In La In La O O O", "tags": "000110000011010101110110011001011111011101001111100011011110010010101010121212222212222122112112112121211122111211212122112212222111211211211122111111111111111111111111111111", "positions_angstrom": [[0.76, 0.581, 6.116], [4.452, 4.374, 8.282], [8.65, 3.185, 7.005], [1.319, 3.444, 15.672], [8.926, 4.635, 10.66], [4.683, 7.5, 6.815], [5.706, 1.906, 6.208], [0.191, 9.733, 6.823], [2.17, 0.05, 5.463], [8.631, 1.666, 6.416], [6.589, 6.23, 10.714], [6.694, 6.825, 12.158], [9.533, 9.768, 7.965], [7.578, 0.436, 18.672], [4.379, 6.017, 6.202], [4.909, 0.584, 15.653], [1.183, 1.844, 7.041], [3.604, 8.388, 10.601], [9.382, 3.355, 11.544], [9.005, 1.844, 11.929], [5.341, 3.475, 5.944], [5.921, 0.117, 9.733], [4.363, 3.016, 12.218], [3.704, 10.429, 7.718], [3.813, 7.754, 8.171], [5.052, 6.252, 10.187], [9.554, 5.972, 11.303], [9.352, 4.511, 7.609], [2.787, 3.875, 6.305], [2.441, 7.514, 15.367], [4.206, 8.718, 5.825], [8.75, 0.699, 14.698], [10.242, 10.006, 9.367], [2.977, 2.49, 12.853], [8.769, 1.816, 13.501], [7.823, 1.224, 11.05], [7.197, 1.58, 5.666], [6.298, 9.862, 12.254], [3.265, 4.309, 9.41], [4.775, 4.334, 13.09], [8.646, 0.603, 7.658], [3.244, 6.428, 14.432], [1.56, 3.396, 7.252], [2.054, 3.38, 8.798], [3.791, 7.101, 9.665], [3.788, 3.708, 10.79], [10.039, 7.223, 12.264], [3.207, 9.908, 11.014], [1.097, 7.043, 12.48], [7.62, 7.162, 7.964], [9.89, 1.242, 5.423], [4.726, 0.668, 8.748], [6.325, 0.614, 11.26], [2.648, 4.05, 16.408], [8.622, 8.436, 7.961], [10.532, 9.922, 10.918], [7.326, 7.049, 9.522], [3.568, 0.638, 9.984], [1.597, 9.81, 11.196], [9.582, 4.357, 9.205], [0.354, 4.46, 6.974], [9.699, 8.692, 11.548], [4.675, 0.869, 5.489], [4.265, 4.461, 6.658], [10.283, 0.848, 11.677], [3.661, 10.243, 6.093], [2.69, 5.851, 9.716], [8.454, 5.859, 7.38], [1.005, 4.182, 14.256], [5.608, 1.663, 7.825], [5.469, 1.904, 11.817], [6.298, 7.531, 7.077], [3.845, 6.742, 19.298], [6.793, 1.887, 25.15], [7.819, 8.886, 20.684], [5.355, 1.886, 23.624], [6.304, 1.614, 19.637], [10.61, 5.381, 23.62], [6.467, 10.635, 23.337], [9.238, 5.38, 25.088], [3.941, 7.141, 23.145], [10.605, 1.886, 23.621], [8.763, 9.552, 16.817], [5.353, 8.887, 23.63], [3.939, 10.639, 23.142], [7.94, 10.634, 24.722], [9.2, 3.626, 23.137], [3.098, 7.023, 21.089], [7.943, 7.134, 24.722], [7.944, 3.631, 24.72], [1.444, 9.881, 17.828], [9.917, 7.875, 18.762], [3.982, 8.891, 25.102], [3.033, 5.276, 17.984], [7.829, 1.682, 21.068], [9.193, 7.136, 23.138], [3.605, 0.43, 21.103], [8.976, 10.506, 21.103], [1.541, 8.886, 25.149], [10.442, 4.87, 21.317], [2.69, 7.136, 24.727], [8.583, 3.637, 21.095], [6.476, 3.634, 23.329], [10.407, 2.101, 21.491], [1.244, 7.088, 20.312], [4.396, 3.797, 20.966], [1.227, 3.634, 23.329], [6.799, 5.382, 25.15], [1.194, 3.37, 20.438], [0.811, 7.29, 15.492], [1.226, 4.977, 18.784], [2.692, 3.634, 24.723], [6.093, 9.191, 17.32], [8.158, 5.701, 20.606], [1.22, 7.136, 23.336], [4.942, 5.682, 16.896], [1.218, 10.637, 23.336], [10.059, 5.924, 19.463], [2.688, 10.637, 24.726], [9.234, 8.886, 25.092], [9.489, 3.515, 19.352], [6.697, 7.187, 20.98], [3.983, 1.886, 25.098], [3.948, 3.632, 23.141], [6.716, 0.457, 16.65], [6.468, 7.137, 23.338], [1.547, 5.383, 25.149], [10.604, 8.886, 23.622], [5.359, 5.383, 23.625], [5.196, 8.524, 21.493], [9.12, 7.281, 13.604], [2.721, 4.948, 21.091], [9.19, 10.636, 23.135], [5.302, 5.586, 21.514], [5.198, 1.83, 21.501], [6.794, 8.885, 25.152], [2.745, 2.208, 21.119], [6.537, 7.095, 18.975], [1.541, 1.889, 25.151], [4.003, 3.792, 18.954], [0.88, 9.025, 19.694], [2.908, 7.282, 16.923], [3.987, 5.385, 25.094], [9.233, 1.881, 25.095], [7.477, 10.194, 14.578], [2.701, 9.052, 14.858], [10.199, -0.036, 14.7], [4.865, 7.682, 17.702], [3.415, 1.681, 17.466], [4.524, 0.583, 19.351], [0.171, 9.0, 16.481], [4.723, 9.611, 14.228], [6.507, 3.608, 20.055], [7.196, 5.133, 15.407], [5.993, 2.162, 17.64], [2.676, 9.199, 20.706], [2.32, 5.166, 12.713], [7.302, 4.746, 10.614], [10.043, 1.64, 17.822], [8.351, 1.593, 15.996], [10.082, 10.586, 19.52], [7.364, 8.386, 13.356], [1.666, 1.839, 15.639], [6.855, 4.733, 17.902], [10.438, 3.627, 16.468], [8.93, 5.727, 17.693], [1.551, 2.254, 18.758], [5.371, 5.757, 14.688], [1.733, 0.658, 13.639], [7.941, 8.705, 18.491], [9.413, 5.507, 15.439], [3.66, 10.228, 12.517], [10.489, 9.165, 21.553], [5.742, 7.858, 14.572]]}, "run_times": ["melt and quench of 2 cells with the learned potential PET-MAD, 64 runs (174 atoms): 2,218 to 4,965 s each on 4 vCPUs (AMD EPYC, Intel Xeon).", "r²SCAN relaxation, 128 runs (174 atoms): 149 to 1,180 s each on 16 vCPUs (AMD EPYC, Intel Xeon).", "HSE06 single point, 4 runs (174 atoms): 470 to 795 s each on 16 vCPUs (AMD EPYC, Intel Xeon)."]}